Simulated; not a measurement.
{"formula": "BaAgAuSn2", "space_group": "I-4m2", "property": "Bader charges", "method": {"name": "r²SCAN, with Bader's analysis of the density", "program": "our DFT code", "known_error": "In our tests on over 100 crystals, our DFT code's and VASP's mean charges of an element differed by 0.01 e in the median, and by about 0.3 e at most, in perchlorates, where our DFT code's match a calculation with all the electrons."}, "notes": ["A Bader charge is not an oxidation state: in a salt it's usually smaller, and in an alloy it also counts how the atoms share the space.", "Our own script averages the atoms' charges, and gives any maximum of the density on a bond between two like atoms of a non-metal or metalloid to those atoms.", "Electrons between the atoms, as in an electride, count as an atom's unless the density has a maximum there.", "The values leave out spin–orbit coupling."], "values": {"mean_charges_e": {"Ba": 1.3, "Ag": -0.34, "Au": -0.87, "Sn": -0.05}, "mean_basin_volumes_Å3": {"Ba": 27.9, "Ag": 23.5, "Au": 28.0, "Sn": 27.4}}, "structure": {"cell": {"a": 4.858, "c": 11.362}, "sites": [["Ba", "2a", 0, 0, 0], ["Ag", "2c", 0, 0.5, 0.25], ["Au", "2d", 0, 0.5, 0.75], ["Sn", "4e", 0, 0, 0.3718]], "relaxed_in": "r²SCAN", "starting_structure": "a calculated one from the Alexandria database"}, "ground_state": {"method": "r²SCAN", "program": "our DFT code", "energy_above_hull_meV_per_atom": 16, "magnetic_order": "none"}, "run_times": {"this_property": ["Our DFT code, r²SCAN single point with Bader charges (5 atoms, 600 k-points): 22 s on 4 vCPUs (AMD EPYC)."]}}